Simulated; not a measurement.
{"material": "amorphous Hf₀.₇Sr₀.₃O₁.₇ on 4H-SiC", "family": "amorphous insulators on GaN and silicon carbide", "design": {"channel": "4H-SiC", "host": "Hf", "guest": "Sr", "share": 0.3, "nitrogen": 0}, "what": "one cell of amorphous Hf₀.₇Sr₀.₃O₁.₇", "formula": "Hf26Sr11O63", "method": "Quenched from the melt with the learned potential PET-MAD, which also gave the vibrations, and relaxed with its cell in r²SCAN (our DFT code). The gap with vibrations is from one snapshot, so its difference from the gap at rest is noisy. A gap is at Γ. It passes over one filled level for every 20 anions, and up to as many empty ones that are spread over fewer than ten atoms. The optical permittivity is from r²SCAN in VASP.", "check_against_measurements": {"summary": "Barriers for holes were compared with 18 photoemission values from three groups, mostly of simple oxides on GaN. A change of insulator within one group's values was 0.63 eV off, against 1.03 eV for predicting no change, but among the metal oxides alone it was hardly better than predicting no change. Barriers for electrons failed the same check (1.6 eV off, no better than no change), and oxynitrides, the interface's own dipole and the other properties are unchecked.", "properties": {"barrier for holes": {"bar": "missed, with an error in a change of 0.63 eV, where 0.5 was allowed and predicting no change gives 1.03", "least_change_taken_as_resolved": "0.65 eV"}}, "failed": {"barrier for electrons": "an error in a change of 1.63 eV, against a bar of 0.50 and 1.60 for predicting no change"}}, "known_limit": "Against 12 measured cases on GaN and SiC, ten of this method's conduction edges were within about 0.8 eV, as often high as low. MgO's was about 3 eV too low, and that of an oxide of Al and Ti 1.5 eV too high. So a change in the barrier for electrons between insulators was no better than predicting none.", "caveats": ["By our own rule, a cell is partly crystallised if its cations' strongest Bragg peak is over half a perfect crystal's. Glassy ones have 0.15 to 0.4 of it, and some lie between.", "The hybrid's gaps of these glasses can miss those of real films by about 2 eV either way. Silica's is 9.9 eV against a measured 8.9 (Afanas'ev and Stesmans, 2000), and MgO's barriers on GaN are 2.3 eV for holes and 0.1 for electrons, against a measured 1.2 and 2.8 (Supardan and colleagues, 2019)."], "quench_ps": 13.8, "partly_crystallised": false, "density_g_cm3": 7.567, "optical_permittivity_zz": 3.774, "gap_ev": {"r2scan": 4.521, "hse06": 5.521, "dielectric_dependent_pbe0": 6.403, "dielectric_dependent_pbe0_with_vibrations": 6.036}, "cations": {"Hf": {"anions_around": 6.038, "median_bond_angstrom": 2.085}, "Sr": {"anions_around": 6.727, "median_bond_angstrom": 2.592}}, "largest_force_left_ev_angstrom": 0.018, "structure_from_learned_potential": {"lattice_angstrom": [[11.347, 0.0, 0.0], [0.0, 11.347, 0.0], [0.0, 0.0, 11.347]], "sites_fractional": [["O", 0.1993, 0.7139, 0.4717], ["Hf", 0.1223, 0.1274, 0.4243], ["Hf", 0.7286, 0.8257, 0.7023], ["Hf", 0.5559, 0.9293, 0.4278], ["O", 0.7338, 0.6042, 0.2997], ["O", 0.1903, 0.9625, 0.4378], ["O", 0.3489, 0.7655, 0.7008], ["Hf", 0.8549, 0.0373, 0.5037], ["Hf", 0.3276, 0.0203, 0.9758], ["Sr", 0.6544, 0.2694, 0.707], ["O", 0.2747, 0.7477, 0.2215], ["O", 0.3634, 0.1865, 0.0326], ["Hf", 0.0803, 0.8909, 0.0137], ["Hf", 0.8422, 0.013, 0.9006], ["O", 0.0769, 0.3895, 0.8638], ["O", 0.7387, 0.0809, 0.0339], ["O", 0.8369, 0.688, 0.6304], ["O", 0.0985, 0.81, 0.6437], ["Hf", 0.3552, 0.66, 0.3651], ["O", 0.2395, 0.8392, 0.9518], ["Hf", 0.8482, 0.4758, 0.2569], ["Hf", 0.0246, 0.4736, 0.0194], ["O", 0.7769, 0.3268, 0.197], ["O", 0.5852, 0.4982, 0.7042], ["O", 0.3793, 0.9843, 0.1505], ["Sr", 0.38, 0.7003, 0.0378], ["O", 0.3801, 0.8381, 0.4066], ["Sr", 0.5974, 0.9631, 0.1118], ["O", 0.2152, 0.9954, 0.6748], ["Hf", 0.9409, 0.273, 0.8409], ["O", 0.2215, 0.1097, 0.267], ["O", 0.7631, 0.606, 0.8458], ["Sr", 0.0299, 0.1602, 0.14], ["O", 0.8609, 0.386, 0.7236], ["O", 0.5754, 0.2016, 0.1546], ["O", 0.3507, 0.3235, 0.2816], ["O", 0.2262, 0.5453, 0.3153], ["Hf", 0.1089, 0.6719, 0.2061], ["O", 0.0242, 0.4862, 0.2113], ["O", 0.46, 0.2517, 0.6245], ["O", 0.7792, 0.8436, 0.8852], ["Sr", 0.6723, 0.221, 0.3574], ["Hf", 0.8279, 0.6994, 0.9944], ["O", 0.7154, 0.0085, 0.3904], ["O", 0.1078, 0.88, 0.2044], ["O", 0.5765, 0.8328, 0.2827], ["Hf", 0.0417, 0.9759, 0.7052], ["O", 0.0078, 0.8815, 0.8537], ["O", 0.7526, 0.7948, 0.1255], ["Hf", 0.6066, 0.5315, 0.885], ["O", 0.646, 0.8226, 0.5409], ["O", 0.6286, 0.9703, 0.7461], ["Sr", 0.2939, 0.3682, 0.914], ["O", 0.9285, 0.8683, 0.4774], ["O", 0.097, 0.3017, 0.367], ["O", 0.9896, 0.6799, 0.3379], ["O", 0.8547, 0.963, 0.6824], ["O", 0.8126, 0.4292, 0.4208], ["O", 0.6177, 0.6386, 0.0288], ["Hf", 0.6263, 0.6861, 0.1997], ["O", 0.9969, 0.1085, 0.8262], ["O", 0.0143, 0.1062, 0.5747], ["O", 0.9837, 0.6056, 0.8859], ["O", 0.4691, 0.8941, 0.9486], ["O", 0.9885, 0.7398, 0.0812], ["Hf", 0.7153, 0.2541, 0.043], ["Hf", 0.3577, 0.1148, 0.6399], ["Hf", 0.9018, 0.5578, 0.7384], ["Sr", 0.1703, 0.6756, 0.8023], ["O", 0.8532, 0.5396, 0.076], ["Hf", 0.4797, 0.8931, 0.7743], ["Sr", 0.6765, 0.5958, 0.5061], ["O", 0.779, 0.1919, 0.5441], ["Hf", 0.0137, 0.7155, 0.5115], ["O", 0.4452, 0.5905, 0.5076], ["Hf", 0.4044, 0.1713, 0.2083], ["O", 0.7823, 0.1878, 0.8555], ["O", 0.43, 0.5601, 0.8815], ["Hf", 0.2654, 0.8549, 0.5638], ["O", 0.0243, 0.5605, 0.6105], ["O", 0.1706, 0.5797, 0.0535], ["Hf", 0.2635, 0.9259, 0.2762], ["O", 0.9087, 0.3095, 0.0086], ["O", 0.9347, 0.9916, 0.0498], ["O", 0.9565, 0.0899, 0.3536], ["O", 0.4699, 0.6135, 0.2398], ["O", 0.1608, 0.0499, 0.0118], ["O", 0.2968, 0.501, 0.7001], ["Sr", 0.9498, 0.3339, 0.532], ["O", 0.3876, 0.0651, 0.8098], ["O", 0.2361, 0.1998, 0.5429], ["O", 0.4807, 0.0803, 0.3505], ["Hf", 0.1886, 0.3881, 0.2479], ["Sr", 0.3282, 0.3868, 0.5187], ["Hf", 0.4347, 0.6005, 0.6923], ["O", 0.1499, 0.3407, 0.0849], ["O", 0.4331, 0.9641, 0.5859], ["O", 0.5718, 0.737, 0.7576], ["O", 0.6267, 0.366, 0.936], ["Sr", 0.8947, 0.8809, 0.2627]]}, "structure_after_r2scan": {"lattice_angstrom": [[11.417, -0.014, 0.298], [-0.014, 11.3, 0.231], [0.298, 0.231, 11.259]], "sites_fractional": [["O", 0.1954, 0.7132, 0.4765], ["Hf", 0.1278, 0.1269, 0.4274], ["Hf", 0.7404, 0.811, 0.7286], ["Hf", 0.5611, 0.9143, 0.4318], ["O", 0.6769, 0.5239, 0.2773], ["O", 0.1919, 0.9604, 0.4401], ["O", 0.35, 0.7438, 0.6905], ["Hf", 0.8592, 0.0425, 0.5156], ["Hf", 0.3254, 0.0382, 0.9595], ["Sr", 0.6543, 0.2788, 0.7078], ["O", 0.2422, 0.7552, 0.2274], ["O", 0.3834, 0.1871, 0.0307], ["Hf", 0.0783, 0.9207, 0.0277], ["Hf", 0.8299, 0.0236, 0.9062], ["O", 0.0754, 0.3909, 0.8537], ["O", 0.7028, 0.0775, 0.032], ["O", 0.8438, 0.6898, 0.6272], ["O", 0.0934, 0.8121, 0.6481], ["Hf", 0.3414, 0.6632, 0.3684], ["O", 0.2306, 0.8551, 0.9688], ["Hf", 0.8398, 0.4564, 0.2511], ["Hf", 0.0303, 0.4673, 0.0149], ["O", 0.7982, 0.2947, 0.2115], ["O", 0.5936, 0.5035, 0.6981], ["O", 0.3823, 0.9782, 0.1351], ["Sr", 0.3647, 0.6941, 0.0366], ["O", 0.3817, 0.8358, 0.4019], ["Sr", 0.5911, 0.9074, 0.0445], ["O", 0.2244, 0.9851, 0.688], ["Hf", 0.9417, 0.276, 0.8409], ["O", 0.2368, 0.1169, 0.2702], ["O", 0.7728, 0.636, 0.8452], ["Sr", 0.0168, 0.168, 0.1558], ["O", 0.861, 0.3911, 0.7267], ["O", 0.5779, 0.2377, 0.1681], ["O", 0.3564, 0.3216, 0.269], ["O", 0.2254, 0.5376, 0.311], ["Hf", 0.0992, 0.653, 0.2102], ["O", 0.0227, 0.4779, 0.2104], ["O", 0.491, 0.2293, 0.5691], ["O", 0.7685, 0.8521, 0.9081], ["Sr", 0.6512, 0.2103, 0.3785], ["Hf", 0.8603, 0.7124, 0.9945], ["O", 0.7161, 0.0045, 0.4162], ["O", 0.0979, 0.9366, 0.2059], ["O", 0.6209, 0.7825, 0.3328], ["Hf", 0.0451, 0.9752, 0.7166], ["O", 0.0032, 0.8712, 0.8722], ["O", 0.7587, 0.7692, 0.1329], ["Hf", 0.6054, 0.554, 0.8839], ["O", 0.624, 0.8188, 0.5801], ["O", 0.6366, 0.9619, 0.7582], ["Sr", 0.2959, 0.3438, 0.8912], ["O", 0.9254, 0.8727, 0.4798], ["O", 0.1025, 0.2986, 0.3635], ["O", 0.9836, 0.6866, 0.3421], ["O", 0.8613, 0.9542, 0.6956], ["O", 0.8343, 0.4624, 0.4231], ["O", 0.585, 0.6562, 0.0261], ["Hf", 0.622, 0.6643, 0.1998], ["O", 0.9887, 0.1077, 0.8294], ["O", 0.0218, 0.1019, 0.5839], ["O", 0.9897, 0.6061, 0.8861], ["O", 0.4409, 0.9092, 0.9006], ["O", 0.0014, 0.7536, 0.0935], ["Hf", 0.7128, 0.2572, 0.0501], ["Hf", 0.3626, 0.1218, 0.6332], ["Hf", 0.9093, 0.5581, 0.7397], ["Sr", 0.1665, 0.7112, 0.8321], ["O", 0.8598, 0.5472, 0.0788], ["Hf", 0.4937, 0.8704, 0.7376], ["Sr", 0.68, 0.6109, 0.4941], ["O", 0.787, 0.2003, 0.5501], ["Hf", 0.0104, 0.7213, 0.5142], ["O", 0.4398, 0.5833, 0.4962], ["Hf", 0.4174, 0.166, 0.2021], ["O", 0.7791, 0.1978, 0.8621], ["O", 0.4246, 0.5497, 0.8751], ["Hf", 0.2643, 0.8524, 0.5648], ["O", 0.0259, 0.5577, 0.6064], ["O", 0.1683, 0.5809, 0.0467], ["Hf", 0.2588, 0.9322, 0.2686], ["O", 0.9079, 0.3141, 0.0085], ["O", 0.9175, 0.0082, 0.0549], ["O", 0.9615, 0.0964, 0.3664], ["O", 0.4496, 0.651, 0.2262], ["O", 0.1591, 0.0783, 0.9957], ["O", 0.3248, 0.443, 0.6873], ["Sr", 0.9581, 0.3479, 0.5283], ["O", 0.3584, 0.1454, 0.8044], ["O", 0.2424, 0.1999, 0.5395], ["O", 0.4924, 0.0575, 0.335], ["Hf", 0.197, 0.3825, 0.2379], ["Sr", 0.354, 0.3765, 0.4856], ["Hf", 0.4293, 0.5729, 0.6875], ["O", 0.1507, 0.3383, 0.0783], ["O", 0.4319, 0.9612, 0.5839], ["O", 0.5762, 0.7234, 0.7843], ["O", 0.6459, 0.3905, 0.9466], ["Sr", 0.8799, 0.883, 0.2707]]}, "run_times": ["r²SCAN and HSE06 on the channel's crystal in our DFT code (8 atoms): 8 s on 16 vCPUs (Intel Xeon).", "melt, quench and vibrations of the glass with PET-MAD, 6 runs (100 atoms): 2,120 to 2,501 s each on 4 vCPUs (AMD EPYC).", "r²SCAN relaxation of the glass in our DFT code, 6 runs (100 atoms): 233 to 700 s each on 16 vCPUs (AMD EPYC, Intel Xeon).", "levels of the glass in our DFT code, once with HSE06 and twice with dielectric-dependent PBE0, 6 runs (100 atoms): 541 to 2,048 s each on 16 vCPUs (AMD EPYC, Intel Xeon).", "melt and quench of the insulator on the channel with PET-MAD, 10 runs (272 atoms): 877 to 4,091 s each on 16 vCPUs (AMD EPYC).", "r²SCAN relaxation of the stack in our DFT code, 10 runs (368 atoms): 272 to 892 s each on 16 vCPUs (AMD EPYC, Intel Xeon)."]}